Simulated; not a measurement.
{"formula": "Nb2V3Mo", "space_group": "R-3m", "property": "electric field gradients and quadrupole couplings", "method": {"name": "r²SCAN", "program": "dft", "known_error": "In our tests on 74 crystals, 83 quadrupole couplings of various elements lay typically 10% from the measured ones, and within 25% four times in five, though small ones can be far off."}, "notes": ["The gradients are for atoms at rest. Vzz is the tensor's principal value of largest size. A coupling is the size of eQVzz/h, for the isotope's tabulated quadrupole moment Q (Stone, IAEA, INDC(NDS)-0833, 2021)."], "caution": "Some of these results are doubtful; see the notes after them.", "values": {"sites": {"Nb": {"Vzz_1e21_V_per_m2": -1.07, "asymmetry": 0.0, "Vzz_axis": "along c (towards a neighbouring Nb)", "isotope": "93Nb", "quadrupole_coupling_size_MHz": 8.26, "highest_NQR_line_MHz": 1.38}, "V": {"Vzz_1e21_V_per_m2": 1.44, "asymmetry": 0.38, "isotope": "51V", "quadrupole_coupling_size_MHz": 1.82, "highest_NQR_line_MHz": 0.383}, "Mo": {"Vzz_1e21_V_per_m2": 13.9, "asymmetry": 0.0, "isotope": "95Mo", "quadrupole_coupling_size_MHz": 7.41, "highest_NQR_line_MHz": 2.22}}}, "structure": {"cell": {"a": 5.123, "c": 12.352}, "sites": [["Nb", "6c", 0, 0, 0.3756], ["V", "9d", 0.5, 0, 0.5], ["Mo", "3a", 0, 0, 0]], "relaxed_in": "r²SCAN", "starting_structure": "a calculated one from the Alexandria database"}, "ground_state": {"method": "r²SCAN", "program": "dft", "energy_above_hull_meV_per_atom": 0, "magnetic_order": "none"}, "notes_on_the_results": {"notes": ["By Löwdin's projections, Nb's d orbitals hold 4.26 electrons, and dxy + dx²−y² − (dxz + dyz)/2 − dz² is −0.05, with z along the axis of Vzz. These counts move charge from anions to cations, so they compare only between sites with like neighbours, and to about 0.03 electron. A positive imbalance makes Vzz more positive, but uneven p orbitals, which aren't counted, often outweigh it.", "At V and Mo, a coarser mesh of k-points may change the gradient by up to a quarter, or by 0.04 × 10²¹ V/m² where it is small."]}, "run_times": {"this_property": ["r²SCAN single point with electric field gradients (6 atoms, 16×16×16 k-mesh): 10 s on 16 vCPUs (AMD EPYC).", "r²SCAN single point with electric field gradients (6 atoms, 13×13×13 k-mesh): 22 s on 4 vCPUs (AMD EPYC).", "r²SCAN single point (6 atoms, 1,024 k-points): 15 s on 4 vCPUs (AMD EPYC).", "Together these used 5.1 vCPU-minutes."]}}